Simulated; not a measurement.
{"material": "amorphous SiO₂/largely crystalline HfO₂ with an oxide layer of 50% Ca and 50% Pr", "family": "dipole layers between amorphous silica and largely crystalline hafnia", "design": {"dopant": "Pr", "codopant": "Ca", "share": 50}, "added_cations_1e14_per_cm2": {"Ca": 3.63, "Pr": 3.63}, "method": "Learned potentials made this structure. NEP89 quenched the two films, and PET-MAD relaxed them, and then, with every mass set to 25 u, melted the middle of the stack at 5000 K, held it at 3200 K for 4.5 ps, cooled it to 1400 K in 9 ps and then to 100 K, and relaxed it. r²SCAN in our DFT code at 500 eV (PAW, Γ point, dipole correction) then relaxed it for up to 12 steps, towards 0.12 eV/Å. Atoms tagged 0 stayed where the potentials put them, and those tagged 2 moved as one body. The undoped stacks' and crystalline oxides' values were calculated beforehand in our DFT code, with the same PAW files. A threshold shift is the vacuum step of a blank, which is the same stack with a layer of HfO₂, less this stack's. The learned potential is poor for open 4f shells, so it melted La in place of Pr, and only the DFT relaxation tells the two apart. There Pr is trivalent, with its 4f electrons held in the core, so their levels are left out of the gap.", "check_against_measurements": "This method missed its check: for six elements, differences between mean shifts were 0.32 V off, where 0.25 was allowed and predicting no change gives 0.44. That supports a large change's direction, and not its size. The other quantities are unchecked. No measured shift was compared for Ca. No measured shift was compared for Pr.", "limits": "There is no silicon channel, gate metal or fixed charge, and the layer was put at the interface by hand. The potentials have no explicit long-range electrostatics. PET-MAD's energies favour large dipoles more than r²SCAN's do, so it probably exaggerates differences between layers. The slab's free faces can set its gap. The melt's height is fixed by an assumed volume for each oxide, which the added thickness mostly repeats.", "note": "This is one small glass. Its step scatters from glass to glass by 0.6 to 1.2 V, depending on the layer, so only the mean of many is a prediction. A state's shares are as our DFT code divides it among the atoms, and another division would give other shares.", "caution": "Some of these results are doubtful; see the notes after them.", "zero_of_the_shifts": "The blank only adds HfO₂ to HfO₂, which should shift nothing, yet its vacuum step lies 0.26 ± 0.05 V from that of the stack with no layer, for an unknown cause. So the zero of these shifts is unsure by about that much, and those from the blank were mostly more negative than the measured ones.", "threshold_shift_of_all_cells_V": {"mean": -0.807, "standard_error": 0.086, "cells": 125, "mean_from_the_stack_with_no_layer": -0.549}, "r2SCAN": {"vacuum_step_hafnia_less_silica_eV": -2.134, "slab_gap_eV": 3.513, "highest_filled_state_shares": {"O": 0.94, "Si": 0.03, "Hf": 0.0, "Pr": 0.02, "Ca": 0.01}, "lowest_empty_state_shares": {"O": 0.5, "Si": 0.02, "Hf": 0.22, "Pr": 0.24, "Ca": 0.03}, "threshold_shift_V": 0.19, "largest_force_left_eV_per_angstrom": 0.08, "dopants": {"Ca": {"effective_coordination_number": 5.02, "oxygen_bond_angstrom": 2.354, "share_of_its_oxygens_on_Si": 0.62, "share_of_its_oxygens_on_Hf": 0.43}, "Pr": {"effective_coordination_number": 5.38, "oxygen_bond_angstrom": 2.421, "share_of_its_oxygens_on_Si": 0.64, "share_of_its_oxygens_on_Hf": 0.45}}, "Si_O_Si_bridges": 40, "oxygens_on_one_Si": 16, "O_O_bonds": 0}, "structure_from_the_learned_potentials": {"cell_angstrom": [10.5, 10.5, 29.0], "elements": "O O O O O Si Si O Si Si Si Si O O O O O O Si O O O Si O Si Si O Si Si O O O O O O Si O O O O Si O O O O Si Si Si O O O Si Si Si O O O O O O O Si O O O Si O O Si Si O O Hf Hf O Hf Hf O Hf O O O O O Hf O O O O Hf O O Hf Hf Hf Hf Hf O Hf O O Hf Hf O O O O O O O O Hf O O Hf O Hf O O O O O Hf O O Hf O O O O O Hf O O O O Hf O Hf O O O Hf O O O Pr Pr Ca Pr Ca Ca Pr O O Ca O O O O O O", "tags": "111000101010110100111100010011000101110011101011010100111101110001110000212121122211121111122121111122212111222222222221211111122122211121121222111111111111111111", "positions_angstrom": [[7.685, 0.748, 9.95], [1.649, 7.256, 10.525], [9.381, 3.321, 15.572], [3.056, 2.138, 5.268], [9.836, 2.84, 7.56], [6.588, 8.017, 8.517], [9.982, 4.673, 14.812], [6.633, 6.939, 7.313], [3.109, 10.084, 9.996], [5.746, 5.693, 6.825], [5.805, 3.468, 11.308], [9.728, 3.36, 6.006], [9.367, 9.336, 10.457], [1.911, 2.792, 11.604], [7.892, 8.933, 8.363], [1.788, 10.347, 11.022], [4.562, 0.267, 6.435], [6.863, 2.815, 7.5], [5.423, 4.436, 15.152], [3.349, 1.225, 9.978], [6.477, 4.952, 11.441], [6.341, 7.69, 10.092], [1.737, 2.535, 6.101], [1.404, 1.349, 7.178], [3.181, 6.99, 6.681], [2.043, 6.265, 9.366], [0.522, 5.616, 8.51], [4.098, 9.515, 7.302], [2.51, 5.245, 14.412], [3.73, 4.27, 14.982], [2.936, 9.624, 8.453], [5.341, 8.984, 8.191], [10.031, 4.957, 6.131], [6.11, 2.965, 15.225], [1.696, 6.51, 6.279], [1.844, 1.495, 10.633], [4.103, 9.116, 10.848], [1.201, 4.46, 15.037], [3.284, 7.019, 8.315], [5.412, 4.876, 8.186], [5.553, 8.456, 11.314], [0.622, 1.765, 9.635], [7.719, 6.948, 12.558], [1.871, 3.975, 6.87], [6.608, 2.235, 12.011], [6.883, 3.196, 5.906], [6.351, 6.149, 12.588], [2.838, 4.14, 11.554], [3.531, 8.483, 6.179], [2.714, 4.907, 10.122], [0.426, 2.668, 5.146], [2.129, 10.103, 14.661], [5.512, 3.273, 8.301], [0.095, 1.511, 8.133], [9.664, 5.977, 15.751], [9.757, 4.828, 13.277], [2.517, 6.786, 14.865], [2.229, 1.208, 14.604], [6.562, 4.777, 5.776], [8.472, 3.299, 10.527], [6.32, 9.551, 12.194], [8.636, 10.092, 9.242], [9.449, 0.382, 8.035], [4.343, 6.039, 6.1], [8.344, 2.953, 5.298], [8.082, 1.885, 11.103], [5.541, 2.929, 9.832], [9.077, 1.18, 12.141], [0.892, 5.282, 6.971], [4.426, 1.811, 6.059], [4.299, 2.592, 7.482], [5.72, 2.302, 5.21], [7.394, 1.725, 23.424], [0.405, 2.738, 19.717], [2.141, 0.581, 23.844], [0.312, 7.911, 19.721], [3.894, 1.731, 23.424], [3.949, 9.295, 18.222], [9.157, 0.161, 18.29], [2.138, 5.835, 23.852], [0.391, 2.984, 21.845], [9.141, 8.274, 23.793], [5.61, 9.361, 20.174], [3.504, 9.454, 14.037], [3.869, 2.629, 19.723], [5.646, 0.581, 23.847], [7.252, 4.273, 18.241], [0.777, 3.977, 18.093], [9.117, 1.622, 19.689], [7.423, 2.866, 19.641], [9.22, 4.061, 20.146], [0.389, 5.51, 22.037], [3.889, 6.985, 23.422], [2.14, 0.011, 18.494], [9.142, 9.642, 22.315], [5.615, 0.146, 18.089], [7.436, 8.191, 19.777], [5.534, 4.109, 20.176], [2.174, 5.44, 18.705], [3.761, 6.621, 18.127], [9.139, 5.833, 23.854], [0.391, 1.728, 23.425], [5.643, 9.646, 22.319], [3.634, 1.351, 17.94], [5.641, 5.837, 23.851], [2.135, 6.837, 20.142], [9.0, 6.982, 19.374], [2.149, 1.521, 20.003], [7.394, 0.26, 22.026], [5.641, 3.023, 23.799], [9.142, 3.019, 23.807], [2.14, 9.648, 22.315], [2.138, 8.276, 23.787], [0.39, 8.236, 21.835], [7.392, 6.982, 23.424], [0.39, 0.263, 22.029], [9.141, 4.392, 22.332], [7.401, 2.982, 21.846], [5.638, 8.277, 23.793], [2.156, 9.323, 20.126], [3.892, 8.237, 21.835], [0.291, 9.276, 18.205], [5.458, 5.226, 18.384], [5.871, 6.888, 19.471], [2.143, 4.091, 20.25], [8.03, 1.791, 15.748], [2.115, 9.671, 16.292], [7.396, 8.232, 21.837], [3.89, 5.509, 22.038], [3.727, 4.022, 18.182], [3.895, 0.263, 22.031], [5.641, 4.397, 22.329], [2.143, 3.022, 23.799], [9.176, 9.407, 20.193], [5.664, 1.634, 19.594], [7.424, 1.531, 17.723], [0.39, 6.984, 23.421], [0.753, 6.71, 17.995], [3.958, 7.979, 19.741], [9.14, 0.576, 23.845], [7.399, 9.452, 18.204], [7.393, 5.509, 22.038], [2.138, 4.395, 22.328], [3.893, 2.985, 21.842], [0.606, 1.343, 18.031], [5.405, 10.345, 16.158], [8.802, 9.562, 12.59], [0.275, 8.036, 16.075], [8.985, 5.231, 11.313], [5.348, 0.699, 13.855], [9.305, 5.209, 17.957], [2.509, 7.903, 12.476], [1.991, 2.589, 16.38], [2.453, 5.196, 12.766], [5.063, 7.171, 12.251], [4.073, 8.295, 16.086], [7.484, 0.616, 14.302], [9.271, 0.286, 16.301], [4.32, 3.607, 11.977], [5.9, 5.346, 13.91], [5.616, 5.43, 16.404], [0.856, 9.261, 14.026]]}, "structure_after_r2SCAN": {"cell_angstrom": [10.5, 10.5, 29.0], "elements": "O O O O O Si Si O Si Si Si Si O O O O O O Si O O O Si O Si Si O Si Si O O O O O O Si O O O O Si O O O O Si Si Si O O O Si Si Si O O O O O O O Si O O O Si O O Si Si O O Hf Hf O Hf Hf O Hf O O O O O Hf O O O O Hf O O Hf Hf Hf Hf Hf O Hf O O Hf Hf O O O O O O O O Hf O O Hf O Hf O O O O O Hf O O Hf O O O O O Hf O O O O Hf O Hf O O O Hf O O O Pr Pr Ca Pr Ca Ca Pr O O Ca O O O O O O", "tags": "111000101010110100111100010011000101110011101011010100111101110001110000212121122211121111122121111122212111222222222221211111122122211121121222111111111111111111", "positions_angstrom": [[7.709, 0.664, 9.994], [1.603, 7.199, 10.48], [9.368, 3.092, 15.3], [3.056, 2.138, 5.268], [9.836, 2.84, 7.56], [6.588, 8.017, 8.517], [10.059, 4.397, 14.562], [6.633, 6.939, 7.313], [3.126, 10.031, 10.002], [5.746, 5.693, 6.825], [5.881, 3.406, 11.258], [9.728, 3.36, 6.006], [9.44, 9.272, 10.404], [1.975, 2.745, 11.584], [7.892, 8.933, 8.363], [1.805, 10.31, 11.007], [4.562, 0.267, 6.435], [6.863, 2.815, 7.5], [5.496, 4.191, 14.956], [3.402, 1.168, 9.998], [6.564, 4.895, 11.3], [6.338, 7.611, 10.062], [1.737, 2.535, 6.101], [1.404, 1.349, 7.178], [3.181, 6.99, 6.681], [2.043, 6.234, 9.325], [0.522, 5.616, 8.51], [4.098, 9.515, 7.302], [2.535, 5.012, 14.307], [3.795, 4.077, 14.832], [2.936, 9.624, 8.453], [5.341, 8.984, 8.191], [10.031, 4.957, 6.131], [6.09, 2.684, 15.032], [1.696, 6.51, 6.279], [1.876, 1.449, 10.615], [4.091, 9.004, 10.83], [1.266, 4.122, 14.85], [3.284, 7.019, 8.315], [5.412, 4.876, 8.186], [5.548, 8.356, 11.28], [0.659, 1.752, 9.624], [7.805, 6.856, 12.508], [1.871, 3.975, 6.87], [6.654, 2.179, 12.001], [6.883, 3.196, 5.906], [6.447, 6.037, 12.491], [2.9, 4.084, 11.462], [3.531, 8.483, 6.179], [2.731, 4.866, 10.048], [0.426, 2.668, 5.146], [2.268, 9.832, 14.484], [5.512, 3.273, 8.301], [0.095, 1.511, 8.133], [9.752, 5.69, 15.514], [9.908, 4.64, 13.027], [2.481, 6.524, 14.864], [2.484, 0.926, 14.42], [6.562, 4.777, 5.776], [8.499, 3.204, 10.469], [6.338, 9.457, 12.117], [8.671, 10.059, 9.239], [9.449, 0.382, 8.035], [4.343, 6.039, 6.1], [8.344, 2.953, 5.298], [8.14, 1.814, 11.118], [5.573, 2.846, 9.804], [9.153, 1.13, 12.144], [0.892, 5.282, 6.971], [4.426, 1.811, 6.059], [4.299, 2.592, 7.482], [5.72, 2.302, 5.21], [7.513, 1.24, 23.156], [0.525, 2.297, 19.438], [2.26, 0.096, 23.576], [0.419, 7.492, 19.445], [4.012, 1.247, 23.156], [4.094, 8.876, 17.965], [9.27, -0.241, 17.967], [2.257, 5.35, 23.584], [0.51, 2.5, 21.577], [9.26, 7.79, 23.525], [5.738, 8.922, 19.914], [3.622, 9.153, 13.848], [3.981, 2.193, 19.462], [5.765, 0.096, 23.579], [7.363, 3.847, 17.983], [0.888, 3.572, 17.846], [9.242, 1.18, 19.385], [7.541, 2.429, 19.366], [9.336, 3.604, 19.88], [0.507, 5.025, 21.769], [4.008, 6.5, 23.153], [2.262, -0.405, 18.204], [9.261, 9.158, 22.047], [5.747, -0.254, 17.852], [7.566, 7.773, 19.503], [5.641, 3.663, 19.916], [2.28, 5.038, 18.488], [3.873, 6.188, 17.933], [9.258, 5.348, 23.586], [0.509, 1.243, 23.156], [5.761, 9.161, 22.05], [3.765, 0.949, 17.69], [5.76, 5.352, 23.583], [2.23, 6.386, 19.936], [9.107, 6.548, 19.109], [2.27, 1.073, 19.742], [7.512, -0.225, 21.758], [5.759, 2.538, 23.53], [9.261, 2.535, 23.539], [2.259, 9.164, 22.047], [2.257, 7.791, 23.519], [0.509, 7.751, 21.566], [7.511, 6.497, 23.156], [0.509, -0.222, 21.761], [9.26, 3.907, 22.064], [7.519, 2.498, 21.577], [5.756, 7.792, 23.525], [2.258, 8.869, 19.828], [4.011, 7.752, 21.567], [0.371, 8.865, 17.904], [5.577, 4.811, 18.16], [6.007, 6.466, 19.221], [2.27, 3.632, 19.987], [8.097, 1.52, 15.527], [2.261, 9.363, 16.088], [7.515, 7.747, 21.569], [4.009, 5.024, 21.77], [3.833, 3.595, 17.901], [4.013, -0.222, 21.763], [5.76, 3.912, 22.061], [2.262, 2.537, 23.531], [9.298, 8.966, 19.928], [5.775, 1.194, 19.373], [7.492, 1.145, 17.486], [0.508, 6.499, 23.153], [0.878, 6.304, 17.76], [4.076, 7.558, 19.478], [9.259, 0.091, 23.577], [7.527, 9.037, 17.918], [7.512, 5.024, 21.769], [2.257, 3.91, 22.06], [4.012, 2.5, 21.574], [0.767, 0.952, 17.743], [5.494, 10.0, 15.925], [8.835, 9.456, 12.544], [0.458, 7.65, 15.811], [9.071, 5.158, 11.109], [5.336, 0.494, 13.713], [9.413, 4.805, 17.667], [2.528, 7.685, 12.376], [2.224, 2.31, 16.226], [2.511, 5.142, 12.675], [5.134, 7.052, 12.224], [4.243, 7.987, 15.823], [7.511, 0.342, 14.144], [9.389, 0.041, 16.014], [4.387, 3.596, 11.898], [6.004, 5.123, 13.746], [5.75, 5.16, 16.213], [0.977, 9.022, 13.842]]}, "notes_on_the_results": {"known_limit": "Where our DFT code holds a lanthanide's 4f shell in the core, it uses pslibrary's PAW files with an added f projector. That projector was set by agreement with VASP, so a repeat in VASP isn't wholly independent. "}, "run_times": ["melt and quench of 2 cells with the learned potential PET-MAD, 64 runs (162 atoms): 2,072 to 5,404 s each on 4 vCPUs (AMD EPYC, Intel Xeon).", "r²SCAN relaxation in our DFT code, 126 runs (162 atoms): 146 to 1,388 s each on 16 vCPUs (AMD EPYC, Intel Xeon).", "HSE06 single point in our DFT code, 4 runs (162 atoms): 453 to 1,267 s each on 16 vCPUs (AMD EPYC, Intel Xeon)."]}